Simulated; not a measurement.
{"formula": "TiIrCu", "space_group": "Cmcm", "property": "electric field gradients and quadrupole couplings", "method": {"name": "r²SCAN", "program": "dft", "known_error": "These runs use's own PAW data, which differ from the ground state's."}, "notes": ["The gradients are for atoms at rest. Vzz is the tensor's principal value of largest size. A coupling is the size of eQVzz/h, for the isotope's tabulated quadrupole moment Q (Stone, IAEA, INDC(NDS)-0833, 2021).", "Spin–orbit coupling is left out, which can move the gradients at and beside Ir. In our tests it moved some heavy elements' by next to nothing, and Bi's in Bi₂Se₃ by over half."], "caution": "Some of these results are doubtful; see the notes after them.", "structure": {"cell": {"a": 4.185, "b": 8.541, "c": 4.855}, "sites": [["Ti", "4c", 0, 0.2876, 0.25], ["Ir", "4c", 0, 0.6058, 0.25], ["Cu", "4a", 0, 0, 0]], "relaxed_in": "r²SCAN", "starting_structure": "a guess, made by putting other elements into a known structure and scaling its cell"}, "values": {"sites": {"Ti": {"Vzz_1e21_V_per_m2": 2.6, "asymmetry": 0.21, "isotope": "49Ti", "quadrupole_coupling_size_MHz": 15.5, "highest_NQR_line_MHz": 3.31}, "Ir": {"Vzz_1e21_V_per_m2": -13.9, "asymmetry": 0.37, "Vzz_axis": "along a", "isotope": "191Ir", "quadrupole_coupling_size_MHz": 275, "highest_NQR_line_MHz": 141}, "Cu": {"Vzz_1e21_V_per_m2": 4.05, "asymmetry": 0.03, "isotope": "63Cu", "quadrupole_coupling_size_MHz": 21.6, "highest_NQR_line_MHz": 10.8}}}, "ground_state": {"method": "r²SCAN", "program": "dft", "energy_above_hull_meV_per_atom": 99, "magnetic_order": "none"}, "notes_on_the_results": {"notes": ["By Löwdin's projections in the DFT code, Ir's d orbitals hold 8.15 electrons, and dxy + dx²−y² − (dxz + dyz)/2 − dz² is +0.01, with z along the axis of Vzz. These counts move charge from anions to cations, so they compare only between sites with like neighbours, and to about 0.03 electron. A positive imbalance makes Vzz more positive, but uneven p orbitals, which aren't counted, often outweigh it.", "The gradient at Ir is less sure than the known error says.", "At Ti and Cu, a coarser mesh of k-points may change the gradient by up to a quarter, or by 0.04 × 10²¹ V/m² where it is small."]}, "run_times": {"this_property": ["r²SCAN single point with electric field gradients (6 atoms, 4,680 k-points): 2.3 min on 4 vCPUs (Intel Xeon).", "r²SCAN single point with electric field gradients on a coarser k-mesh as a check (6 atoms, 2,160 k-points): 44 s on 4 vCPUs (Intel Xeon).", "r²SCAN single point (6 atoms, 960 k-points): 27 s on 4 vCPUs (AMD EPYC).", "Together these used 14 vCPU-minutes."]}}